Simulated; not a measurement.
{"formula": "AuBr", "space_group": "P4_2/ncm", "property": "Seebeck coefficient against doping and temperature", "of": {"carriers": "holes"}, "method": {"name": "Boltzmann equation at a constant relaxation time, on HSE06's bands with spin–orbit coupling, as our own script fitted them to its levels and r²SCAN's", "program": "The DFT code and BoltzTraP2 26.3.1", "known_error": "In our only tests with gaps over 1 eV in r²SCAN, on three oxides and TiCoSb, whose gaps reach 2.2 eV, it fell short of all 14 measured coefficients, typically by a third. Our checks add no k-points between the lines that a note describes, so a value can occasionally be off by several times what they show, above all where many bands cross near an edge, as in a supercell."}, "notes": ["Each mass is that of one parabolic band with as many holes and the same conductivity or Seebeck coefficient.", "While one sign of carrier conducts, the coefficient depends on how the relaxation time changes with energy, and not on its length. The second set of values has scattering in proportion to the density of states, which in doped crystals missed measurements by more, nearly always falling short, and sometimes had the wrong sign.", "The highest power factor is sought among the dopings of 10¹⁷ to 10²¹ per cm³ that give the coefficient the carriers' own sign, and leave the Fermi level within 0.5 eV of the gap.", "Doping only moves the Fermi level in the static crystal's bands, which is crude at 10²¹ per cm³. Phonon drag and polarons are left out, and whether the crystal can be so doped or so heated isn't calculated.", "The remaining notes are on the crystal's structure and ground state.", "In our tests on compounds of Rh, Ir, Pd, Pt or Au with oxygen or a halogen, the gap in r²SCAN+rVV10 was typically 30 to 50% narrower than HSE06's, which may itself be too wide."], "caution": "Some of these results are doubtful; see the notes after them.", "values": {"net_doping_per_cm3": [1e+18, 1e+19, 1e+20, 1e+21], "seebeck_coefficient_microvolt_per_K": {"300 K": [625, 427, 230, 63], "600 K": [694, 496, 298, 112], "900 K": [734, 535, 337, 145]}, "seebeck_coefficient_with_scattering_by_density_of_states_microvolt_per_K": {"300 K": [604, 406, 210, 54], "600 K": [675, 476, 279, 97], "900 K": [714, 515, 318, 127]}, "seebeck_coefficient_by_axis_microvolt_per_K": {"a": {"300 K": [625, 427, 230, 63], "600 K": [694, 496, 298, 112], "900 K": [734, 535, 337, 145]}, "c": {"300 K": [null, null, null, null], "600 K": [null, null, null, null], "900 K": [null, null, null, null]}}, "conductivity_over_relaxation_time_1e18_per_ohm_m_s": {"300 K": [0.043, 0.43, 4.3, 40], "600 K": [0.041, 0.41, 4.1, 38], "900 K": [0.039, 0.39, 3.9, 37]}, "conductivity_over_relaxation_time_by_axis_1e18_per_ohm_m_s": {"a": {"300 K": [0.064, 0.64, 6.3, 59], "600 K": [0.061, 0.61, 6.1, 57], "900 K": [0.058, 0.58, 5.8, 55]}, "c": {"300 K": [null, null, null, null], "600 K": [null, null, null, null], "900 K": [null, null, null, null]}}, "fermi_level_below_the_valence_band_top_eV": {"300 K": [-0.13, -0.07, 0.0, 0.13], "600 K": [-0.3, -0.18, -0.06, 0.12], "900 K": [-0.5, -0.32, -0.13, 0.1]}, "conductivity_mass_in_electron_masses": {"300 K": [0.66, 0.66, 0.66, 0.71], "600 K": [0.69, 0.69, 0.69, 0.73], "900 K": [0.72, 0.72, 0.73, 0.76]}, "seebeck_mass_in_electron_masses": {"300 K": [2.8, 2.8, 2.7, 2.1], "600 K": [2.4, 2.4, 2.3, 2.1], "900 K": [2.1, 2.1, 2.1, 1.9]}, "highest_power_factor_over_relaxation_time_1e10_W_per_m_K2_s": {"300 K": 26, "600 K": 54, "900 K": 79}, "doping_at_that_power_factor_per_cm3": {"300 K": 3e+20, "600 K": 5e+20, "900 K": 7e+20}, "seebeck_coefficient_at_that_power_factor_microvolt_per_K": {"300 K": 156, "600 K": 164, "900 K": 170}, "gap_of_these_bands_eV": 2.47}, "structure": {"origin_choice": 2, "cell": {"a": 4.156, "c": 12.6}, "sites": [["Au", "4c", 0, 0, 0.5], ["Br", "4e", 0.25, 0.25, 0.1584]], "relaxed_in": "r²SCAN+rVV10", "starting_structure": "a measured one from the Crystallography Open Database"}, "ground_state": {"method": "r²SCAN+rVV10", "program": "dft", "energy_above_hull_meV_per_atom": 8, "magnetic_order": "none"}, "notes_on_the_results": {"notes": ["The bands are r²SCAN's, corrected by a fit to HSE06's own levels at 45 k-points. Near the edges the fit misses a point that is left out of it by about 5 meV, on average.", "The bands have a gap of 2.47 eV, against a gap of 1.75 eV in r²SCAN with spin–orbit coupling.", "The sums count the calculated bands' states within 1.2 eV of the band edges, with BoltzTraP2's limit on the Fermi function's argument (fd._FD_XMAX) set to 60. For the second set, our script finds the mean squared velocity at each energy in bins of 0.005 meV, on up to eight randomly shifted k-meshes.", "BoltzTraP2 interpolated the bands from 613 k-points that symmetry leaves distinct, and misses further points near the edges by about 1 meV. The crystal's lattice planes lie up to 12.6 Å apart, so each k-point near a band edge was put on a line of 12 across the zone, at right angles to those planes. As a check, the sums were repeated with lines of half as many, and with a Fourier series that is smoother from one line to the next, each time with other random shifts. That changes the given tables of Seebeck coefficients and conductivities by 2% or less, with a coefficient's size taken as at least 86 μV/K and at most 500. The values along an axis are null wherever it conducts under 2% as well as the best, since the fit's errors of a few meV can exceed the bands' own dispersion along it.", "The values without an axis are for grains of all orientations side by side. It can conduct under 5% as well along c as it does at best, so the coefficient there is of little use.", "The remaining notes are on the crystal's structure and ground state.", "An estimate puts this formula's other structure higher. It rests on a stored DFT result in the DFT code's r²SCAN+D4, shifted by a fit to the scale of the DFT code's r²SCAN+rVV10. Only the shift depends on a structure that a learned potential relaxed."]}, "run_times": {"this_property": ["r²SCAN single point, 2 runs (8 atoms): 7 s (50 k-points) and 8 s (243 k-points) on 4 vCPUs (AMD EPYC).", "r²SCAN single point with band energies, 6 runs (8 atoms, 50 k-points): from 5 s to 7 s (both of those: bands at 6 k-points) on 4 vCPUs (AMD EPYC), summing to 36 s.", "r²SCAN+SOC single point with band energies, 7 runs (8 atoms, 50 k-points): from 10 s (bands at 26 k-points) to 26 s (bands at 77 k-points) on 16 vCPUs (AMD EPYC), summing to 2.0 min.", "r²SCAN+SOC single point with band energies, 3 runs (8 atoms, 50 k-points): from 15 s (bands at 6 k-points) to 19 s (bands at 10 k-points) on 4 vCPUs (AMD EPYC), summing to 49 s.", "Gaussian-process model of a hybrid's correction to the bands, 3 runs: 2 s each on 4 vCPUs (AMD EPYC), summing to 6 s.", "HSE06+SOC single point with band energies, 2 runs (8 atoms, 16 k-points, light settings): 95 s (bands at 22 k-points) and 96 s (bands at 17 k-points) on 16 vCPUs (AMD EPYC).", "r²SCAN+SOC single point with band energies, 2 runs (8 atoms, 50 k-points): 12 s (bands at 114 k-points) and 13 s (bands at 115 k-points) on 16 vCPUs (Intel Xeon).", "BoltzTraP2, band interpolation and Boltzmann transport, 3 runs (8 atoms, 10 bands): from 33 s (613 irreducible k-points) to 60 s (511 irreducible k-points) on 4 vCPUs (AMD EPYC), summing to 2.5 min.", "Together these used 1.8 vCPU-hours."]}}